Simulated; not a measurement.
{"formula": "RbH", "space_group": "Fm-3m", "property": "relaxed structure and ground state", "method": {"name": "BEEF-vdW", "program": "VASP 6.6.1", "in_general": "The crystal is relaxed with density functional theory in VASP, a plane-wave PAW code, using BEEF-vdW, a nonlocal van der Waals functional that was trained on molecules, solids and surfaces, with spin. DFT starts from a learned potential's guess (PET-MAD or PET-OMat) where that lies near the starting structure, and from the starting structure too where the guess goes far. A few collinear magnetic orders are tried wherever a moment survives, and the relaxation keeps the starting symmetry unless such an order lowers it. All this is at 0 K, for perfectly ordered crystals, without zero-point energy, spin–orbit coupling or a Hubbard U. VASP gives the energies, forces and stresses, and our own optimiser moves the atoms and the cell, with the stress corrected for the finite cutoff."}, "values": {"volume_Å3_per_atom": 28.75, "density_g_per_cm3": 2.5, "formation_energy_eV_per_atom": -0.214, "band_gap_eV": 3.17, "least_direct_gap_eV": 3.17, "magnetic_order": "none"}, "structure": {"cell": {"a": 6.127}, "sites": [["Rb", "4a", 0, 0, 0], ["H", "4b", 0.5, 0.5, 0.5]], "relaxed_in": "BEEF-vdW", "starting_structure": "a measured one, of the deuterated compound, from the Crystallography Open Database", "before_relaxation": {"space_group": "Fm-3m", "cell": {"a": 6.026}, "sites": [["Rb", "4a", 0, 0, 0], ["H", "4b", 0.5, 0.5, 0.5]]}}, "measured": ["Measured at 298 K: a = 6.026 Å (Fahlquist et al., Journal of the American Chemical Society, 2011; COD 4106785). That crystal had deuterium in place of hydrogen. The relaxed volume is 5.1% larger."], "notes_on_the_results": {"notes": ["Relaxed RbH: space group Fm-3m, 2 atoms in the primitive cell, 28.75 Å³ per atom, 2.50 g/cm³", "Neighbours: Rb has 6 H at 3.06 Å [RbH₆ octahedron]. H has 6 Rb at 3.06 Å.", "Formation energy: −0.214 eV per atom, from bcc Rb (space group Im-3m) and H₂ molecules.", "Magnetism: no moments survive from a start with parallel spins.", "Band gap (BEEF-vdW): 3.17 eV, direct, at L."]}, "run_times": {"this_calculation": ["VASP, BEEF-vdW single point (2 atoms, 5×5×5 k-mesh, spin-polarised, light settings): 15 s on 16 vCPUs (AMD EPYC).", "The learned potential PET-OMat, finite-difference Hessian to precondition DFT's relaxation, 2 runs (2 atoms): 7 to 8 s each on 4 vCPUs (Intel Xeon).", "VASP, BEEF-vdW relaxation, 2 runs (2 atoms, 3 steps): 37 s (7×7×7 k-mesh) and 45 s (5×5×5 k-mesh) on 16 vCPUs (AMD EPYC).", "VASP, BEEF-vdW single point with band energies (2 atoms, 6×6×6 k-mesh, bands at 50 k-points): 21 s on 16 vCPUs (AMD EPYC).", "Together these used 32 vCPU-minutes."]}}